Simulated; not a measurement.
{"formula": "EuIrTlH6", "space_group": "F-43m", "property": "relaxed structure and formation energy", "method": {"name": "r²SCAN", "program": "our DFT code", "known_error": "On compounds other than oxides and halides in our tests, it missed measured formation enthalpies by 0.06 eV per atom and volumes by 1.6% on average. Its competing phases and elements may have used any of our builds. Put on one zero, their energies agreed within 0.13 meV per atom in nine of ten, but about one magnetic run in fifty ended in another state."}, "notes": ["A learned potential took the relaxation's first steps, and DFT finished it. No distortion of lower symmetry was looked for, except any that an order of spins or orbitals brings, so the crystal may be unstable against one.", "The values with spin–orbit coupling rest on a further run, with no atom moved and the spins started along c. All the others leave it out. In our tests on six compounds, our DFT code and VASP differed by 0.01 eV per atom on average in the coupling's effect on the formation energy.", "The hull is built from a list of measured and predicted phases of these elements, in the same method. Most of those were relaxed by a learned potential and then loosely by DFT, which in a few left the potential's cell as it was.", "In our tests the cohesive energies of 22 transition metals missed by 0.4 eV per atom on average, and a compound carries its elements' errors in proportion.", "Without spin–orbit coupling, which lowers free atoms of Tl, Pb, Bi and Po, the cohesive energy is too high.", "The formation energy leaves out zero-point energy, which matters with so much hydrogen.", "Our list of phases has no other structure of this formula, so none was compared.", "r²SCAN can make the volume of a compound of divalent Eu 5% too small.", "With spin–orbit coupling a gap in r²SCAN is usually too narrow, so it needn't be nearer the real one than the gap without.", "r²SCAN can choose the wrong magnetic order, or give one to a crystal that really has none."], "structure": {"cell": {"a": 7.749}, "sites": [["Eu", "4a", 0, 0, 0], ["Ir", "4c", 0.25, 0.25, 0.25], ["Tl", "4b", 0.5, 0.5, 0.5], ["H", "24g", 0.0335, 0.25, 0.25]], "relaxed_in": "r²SCAN", "before_relaxation": {"source": "a calculated one, made by putting other elements into a structure from the Materials Project or the Crystallography Open Database and relaxing it with the learned potential PET-OMat", "space_group": "F-43m", "cell": {"a": 7.807}, "sites": [["Eu", "4a", 0, 0, 0], ["Ir", "4c", 0.25, 0.25, 0.25], ["Tl", "4b", 0.5, 0.5, 0.5], ["H", "24g", 0.0334, 0.25, 0.25]]}}, "values": {"formation_energy_eV_per_atom": -0.386, "energy_above_hull_meV_per_atom": 26, "cohesive_energy_eV_per_atom": 3.21, "band_gap_eV": 0.24, "gap_is_direct": true, "least_direct_gap_eV": 0.24, "density_g_per_cm3": 7.92, "volume_Å3_per_atom": 12.92, "magnetic_order": "ferromagnetic", "kind_of_order_is_decided_in_this_method": true, "net_moment_μB_per_formula_unit": 7.0, "formation_energy_with_spin_orbit_eV_per_atom": -0.371, "band_gap_with_spin_orbit_eV": 0.0, "dimensions_of_bonding": 3, "is_polar": false, "nearest_neighbours_Å": {"Ir–H": 1.68, "Eu–H": 2.75, "Tl–H": 2.75}, "neighbours": {"Eu": "12 H at 2.75 Å and 4 Ir at 3.36 Å [EuH₁₂ cuboctahedron]", "Ir": "6 H at 1.68 Å, 4 Tl at 3.36 Å and 4 Eu at 3.36 Å [IrH₆ octahedron]", "Tl": "12 H at 2.75 Å [TlH₁₂ cuboctahedron]", "H": "1 Ir at 1.68 Å, 2 Eu at 2.75 Å and 2 Tl at 2.75 Å"}, "shortest_distances_of_other_pairs_Å": {"Eu–Tl": 3.87}, "lowest_mixture_of_other_formulas": [{"formula": "Eu3Ir2H12", "space_group": "P-3m1", "share_of_atoms": 0.63, "formation_energy_eV_per_atom": -0.655, "structure_is_by_analogy": true}, {"formula": "H2", "share_of_atoms": 0.222}, {"formula": "Tl", "share_of_atoms": 0.111}, {"formula": "Ir", "share_of_atoms": 0.037}], "energy_above_that_mixture_meV_per_atom": 26}, "notes_on_the_results": {"notes": ["Through its 12 H, Eu shares faces with 4 Ir and 6 Tl, and corners with 12 Eu. Through its 6 H, Ir shares faces with 4 Eu and 4 Tl. Through its 12 H, Tl shares faces with 6 Eu and 4 Ir, and corners with 12 Tl.", "The formation energy is relative to distorted bcc Eu (antiferromagnetic in r²SCAN), fcc Ir, hcp Tl and H₂ molecules.", "The band gap is direct, at X. Both edges of the gap belong to the majority spin. The valence bands are as high at L, to within 0.01 eV. r²SCAN puts europium's filled 4f states too high, so the real gap may be much wider than r²SCAN's.", "With spin–orbit coupling it has no gap, as the valence and conduction bands, of both spins together, touch."]}, "run_times": {"relaxation_and_ground_state": ["Our DFT code, r²SCAN single point, 7 runs (spin-polarised): from 8 s (9 atoms, 128 k-points, light settings) to 27 s (18 atoms, 64 k-points, light settings) on 4 vCPUs (Intel Xeon), summing to 2.0 min.", "Our DFT code, r²SCAN single point (18 atoms, 256 k-points, spin-polarised): 33 s on 16 vCPUs (Intel Xeon).", "Our DFT code, r²SCAN relaxation (9 atoms, 6×6×6 k-mesh, spin-polarised, 5 steps): 18 s on 4 vCPUs (Intel Xeon).", "Our DFT code, r²SCAN single point with band energies, 3 runs (9 atoms, spin-polarised): from 13 s (8×8×8 k-mesh, bands at 7 k-points) to 23 s (8×8×8 k-mesh, bands at 45 k-points) on 4 vCPUs (Intel Xeon), summing to 52 s.", "Our DFT code, r²SCAN+SOC single point with band energies (9 atoms, 5×5×5 k-mesh, bands at 11 k-points): 23 s on 4 vCPUs (Intel Xeon).", "Together these used 23 vCPU-minutes."]}}